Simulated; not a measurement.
{"formula": "Sn2SeBrCl", "space_group": "P2/c", "property": "band gap", "method": {"name": "HSE06, without phonons or spin–orbit coupling, but for the values that name the coupling", "program": "dft", "known_error": "In our tests on 150 semiconductors to which it gave 1 to 4 eV, HSE06 missed the measured gap by 0.3 eV on average, and was up to about 1 eV too narrow in ionic ones."}, "notes": ["The change that spin–orbit coupling makes to the gap is from HSE06 made self-consistent with it.", "Coordinates of k are in the reciprocal axes of the conventional cell."], "structure": {"cell": {"a": 7.096, "b": 6.705, "c": 7.105, "beta": 111.31}, "sites": [["Sn", "4g", 0.2524, 0.3028, 0.0671], ["Se", "2e", 0, 0.4791, 0.25], ["Br", "2f", 0.5, 0.691, 0.25], ["Cl", "2a", 0, 0, 0]], "relaxed_in": "r²SCAN+rVV10", "starting_structure": "a calculated one from the Alexandria database"}, "values": {"band_gap_eV": 1.38, "gap_type": "indirect", "valence_top_at": "Γ", "conduction_bottom_at": "zone-boundary point k = (0, 0.5, 0)", "least_direct_gap_eV": 1.63, "least_direct_gap_at": "Γ", "band_gap_with_spin_orbit_eV": 1.33, "least_direct_gap_with_spin_orbit_eV": 1.59}, "ground_state": {"method": "r²SCAN+rVV10", "program": "dft", "energy_above_hull_meV_per_atom": 100, "band_gap_eV": 1.04, "band_gap_with_spin_orbit_eV": 0.99, "magnetic_order": "none"}, "run_times": {"this_property": ["HSE06 single point with band energies, 2 runs (10 atoms): 7 s (18 k-points, bands at 1 k-point) and 18 s (48 k-points, bands at 5 k-points) on 16 vCPUs (AMD EPYC).", "HSE06+SOC single point with band energies (10 atoms, 18 k-points, bands at 1 k-point): 52 s on 16 vCPUs (AMD EPYC).", "Together these used 21 vCPU-minutes."]}}